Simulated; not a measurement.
{"title": "Selective deposition: Mo(CO)₆ [hexacarbonylmolybdenum] on a layer of the inhibitor AcOH [acetic acid] on amorphous Al₂O₃ with 7.2 OH per nm²", "layer": {"each_molecule_binds_by": "AcOH + OH* → C₂H₃O₂* + H₂O", "molecules_in_the_full_cell": 6, "molecules_per_nm2": 5.4, "note": "The layer is taken as given here, whether or not it would form and last at a process's temperature."}, "notation": "A star marks what is bound to the surface, and an inhibitor's group is written as its formula in square brackets.", "series": [{"series": "Selective deposition: Mo(CO)₆ [hexacarbonylmolybdenum] on a layer of AcOH [acetic acid] on each surface", "what_changes": "the surface"}, {"series": "Selective deposition: each precursor on a layer of AcOH [acetic acid] on amorphous Al₂O₃ with 7.2 OH per nm²", "what_changes": "the precursor"}, {"series": "Selective deposition: Mo(CO)₆ [hexacarbonylmolybdenum] on a layer of each inhibitor on amorphous Al₂O₃ with 7.2 OH per nm²", "what_changes": "the inhibitor"}], "method": {"slab": "The slab was cut from a glass that the learned potential PET-MAD-S 1.6 quenched from the melt, and that r²SCAN+rVV10 relaxed to zero stress. Its lower part is held, and carries three split water molecules. That potential placed the water, and annealed the slab, and r²SCAN+rVV10 then chose among several forms. Learned potentials proposed the layer's packing. For this record DFT relaxed all but the 52 held atoms of the slab's 141 (Al₃₆C₁₂H₂₆O₆₇), in a periodic cell of 10.36 by 10.70 Å at 90° (1.11 nm²) that is 32.5 Å high. Those atoms and that height are the full layer's.", "dft": "Plane-wave PAW DFT, with a cutoff of 540 eV (around which the plane waves fade out), the Γ point alone, Gaussian smearing of 0.01 eV and a dipole correction. Each gas is one molecule in a box, at the same cutoff. Structures were converged on r²SCAN+rVV10's own forces, to 0.05 eV/Å, or at worst 0.1, unless a doubt says otherwise, by our optimiser, in which a learned potential only chooses the next point. Each energy is then a single point with a search for lower electronic states, magnetic ones included. The values in HSE06-D3(BJ), optB88-vdW, rev-vdW-DF2 and ωB97M-V are such single points on r²SCAN+rVV10's structures, and not those methods' own minima or saddles.", "search": "The structures were proposed by the potential PET-MAD (PET-MAD-S 1.6, learned from r²SCAN without spin), with D3(BJ) added. For binding, the whole precursor was dropped on the layer from up to 32 starts, and the lowest were briefly annealed with the layer. A reaction's own start counts as bound too, unless the potential's way in to it has a hump that would hinder it. A lower start behind such a hump is noted, or listed as a reaction if it binds by over 1.8 eV. Each search's energies count from the lowest, in DFT, of a few forms of the layer alone, among them any lower one that it had itself made. These reactions were searched, unless a note says otherwise: up to three sorts with the face itself, at the roomiest places that the layer leaves, and the likeliest of a few sorts of attack on the inhibitor. For each, the precursor was lowered into the layer from up to 32 starts, held with its bonds half made, and annealed. The lowest structures were climbed to saddles, or scanned along those bonds. Where the top was low, the precursor was also drawn back out by stages, to look for a higher point on its way in. DFT then converged the best path's top and its products, but didn't follow the path between them. A saddle has a negative curvature in DFT along the reacting bonds, and may have soft unstable motions besides. Where none was reached, the top is a structure that springs held, without the springs' energy, which can lie above or below the true saddle. Where the way in has a top too, the values are for the one whose free energy at 500 K is estimated to be higher, and each rate takes whichever is higher by its own method and temperature. A second learned potential also annealed some of the best structures, and its structure is used where DFT found that clearly lower. A lower pose or path, or another reaction altogether, may exist.", "warnings": "The optimiser's points go through the program's interface for dynamics, which can warn of a trajectory's energy whenever the search jumps to an unrelated structure. A real change of electronic state at a given structure shows against its single point, and is then listed as a doubt.", "states": "All of these are r²SCAN+rVV10's, unless a key names another method. An atom's number is its place in the cell, and a bonded neighbour is any atom within about 1.3 times the sum of the covalent radii, which at a saddle can be a mere contact. Energies count from the surface before the step, with any arriving gas far away. A slab's gap and edges are those of the whole thin slab at its k-points, surface states and underside included, so they aren't the material's own. The dipole is the whole cell's, and is positive where its positive end is on top. The room above a site is the mean distance to the inhibitors' nearest heavy atom from points 1.5, 3 and 4.5 Å above it, each counted up to 6 Å. Positions are those of the precursor and the atoms that hold it, with the vacuum along +z.", "rates": "Rates are by transition-state theory, from each named method's energies on r²SCAN+rVV10's structures, with a value for each temperature. The spread is the range of the methods' logarithms. rev-vdW-DF2 and optB88-vdW are close kin, so their agreement shows little. Gases are ideal, with their translation, rigid rotation, symmetry number and spin. Calculated vibrations are r²SCAN+rVV10's harmonic ones, of the whole molecule and of the surface's light atoms that it engages. A small imaginary one counts as real, and any under 50 cm⁻¹ is raised to that. Estimated vibrations come from a rule of ours, which turns a gas's rigid motions into soft vibrations and is fitted to calculated ones, so their prefactors are only typical ones. On 919 calculated states, most of them outside that fit, it misses the free energy's thermal part by 12% on average (about 13-fold in a rate at 280 °C), and by far more with bulky ligands, so it's shifted to match a like calculated state where there is one. For a bulky precursor that is bonded or reacting on an insulator's layer, that shift instead comes from fits of ours to how tightly its structure is held, made on about 4,000 calculated states. With each face left out in turn, they miss those states' thermal part by 5% on average (about threefold in a rate at 250 °C). They're less sure in the most crowded states, and at a top that is no saddle. Every site is taken to cover 0.2 nm², to match the calculated one, to ignore its neighbours and to trap each molecule that strikes it while it's empty. Desorption follows from that by detailed balance. “At once” marks a constant over kT/h, about 10¹³ s⁻¹, where this theory fails and no spread is given. A reaction's rate is how fast an unreacted site is converted for good, if that were its only reaction. A product can fall back until its by-product leaves, or until a further step uses it up, which is assumed to take a second. Only the time that a site spends unreacted is counted, so a rate can exceed that step's. The rate includes the wait for a molecule, so it can't exceed the collisions, and methods that all reach that limit may still differ on the barrier. Tunnelling, other conformers and a weakly bound molecule's free gliding are left out, so the spread isn't the whole error. These are single steps on an ideal face, and not rates of growth."}, "known_errors": ["This method's transition states missed our check against measurements: r²SCAN+rVV10 put 18 of 19, mostly of small molecules on silicon and metals, lower against the gas than experiments do, and was off by 0.38 eV on average (76% of their mean size, or 3.7 decades in a rate at 250 °C), and rev-vdW-DF2 by 0.30 eV (59%). A second check judged r²SCAN+rVV10's mean errors by pass marks that we fixed beforehand. Its measurements are mostly of small molecules, and its desorptions mostly of weakly bound ones, near 200 K. The 55 free-energy barriers to desorption from metals were 22% off, mostly too high, which passes, but is no better than guessing one value for all (rev-vdW-DF2 was 30% off, mostly too low, and misses). Without Au and Ag r²SCAN+rVV10's error is 32%, which would miss. The 31 on bare oxides and graphite were 18% off, which passes (rev-vdW-DF2 was 29% off, and misses). The 20 prefactors of desorption were 1.5 decades off, mostly too high, which only just passes, but is no better than guessing one value for all. The 16 free-energy barriers to a first reaction on metals were 26% off, mostly too low, which misses (rev-vdW-DF2 was 26% off, mostly too low, and misses). The 14 free-energy barriers to a layer's decomposition on metals were 51% off, mostly too high, which misses, and is no better than guessing one value for all (rev-vdW-DF2 was 50% off, and misses). The worst was four times too high, in a perfect layer that left its fragments no free site, and 3 more layers gave no value. The 10 chances that a precursor reacts at a collision were 4.2 decades off, too high in 8, which misses, and is no better than guessing one value for all (rev-vdW-DF2 was 4.0 decades off, too high in 8, and misses). About half of those references are our estimates from the dose that saturates a face, whereas the calculation is for its best site. The 12 chances that H₂ or CH₄ reacts at a collision with a metal were 1.6 decades off, too high in 12, which passes (rev-vdW-DF2 was 1.0 decades off, too high in 10, and passes). The 43 full layers' densities were 27% off, which misses. On metals the outcome was right for 42 of 43 molecules that react on heating, and 18 of 27 that leave whole, which misses. Another 5 of its slowest cases hadn't ended. No rate was checked for a precursor of Mo, Ru or Hf, on a native oxide, or for any precursor on a layer.", "The layer is one packing in a small periodic cell, on an ideal slab, and a missing molecule repeats in every cell. A real layer has a range of gaps, and boundaries and dirt, and can spread aside to make room. A co-reactant can also change it, as by hydrolysing a silane's remaining ligands. So these numbers don't say whether a real film grows. No barrier in a layer has been checked against a measurement.", "Forty cases on layers were searched again, from another seed and with twice the effort. In r²SCAN+rVV10, 76 bound states moved by 0.06 eV on average (5% of the binding), and three were lower by 0.2 to 0.9 eV. 126 reactions' tops moved by 0.15 eV (13% of their mean distance from the gas's level): 12 were lower by 0.2 to 1.3 eV, and 14 higher by 0.2 to 1.0. So the fastest rate at 250 °C moved over a hundredfold on 17 of 75 faces. Both searches share their potentials and their rules for sites, and can miss the same path.", "Outside the rates, energies are electronic ones, extrapolated to no smearing, with no zero-point, thermal or entropy terms and no spin–orbit coupling. They hold for this slab and coverage, and the slab's size wasn't varied for this case.", "These are calculated steps on ideal slabs, and no forecast of whether or where a film grows, even where the methods agree. A rule that we built on such steps called 22 of 50 published cases of selective deposition rightly (44%), where always saying “no selectivity” gets 25.", "The Al₂O₃ slab isn't in its lowest form. The values here count from the slab as it was prepared, unless they say otherwise."], "doubts": ["This is one patch of 1.1 nm² of one glass, whose sites differ from each other and from other patches'."], "on_the_full_layer": {"the_layer_alone": {"room_above_the_roomiest_site_Å": 2.9, "gap_eV": {"r²SCAN+rVV10": 4.34, "HSE06-D3(BJ)": 5.64}, "band_edges_from_the_vacuum_eV": {"r²SCAN+rVV10": {"highest_filled": -5.87, "lowest_empty": -1.53}, "HSE06-D3(BJ)": {"highest_filled": -6.76, "lowest_empty": -1.12}}, "dipole_e_Å": 0.2}, "binding": {"value": {"quantity": "adsorption energy of the whole precursor, which is negative where it binds", "eV": {"r²SCAN+rVV10": -0.57, "HSE06-D3(BJ)": -0.55, "optB88-vdW": -0.69, "rev-vdW-DF2": -0.4, "ωB97M-V": -0.63}, "agreement": "The slab's 5 methods with dispersion agree on the sign, and span 0.29 eV, or 51% of r²SCAN+rVV10's value."}, "held_by": "no bond or hydrogen bond, going by distances", "shortest_distances_Å": {"its O to the face's Al": 3.28}, "height_of_its_Mo_above_the_undisturbed_layer's_highest_heavy_atom_Å": 2.1, "bader_charge_of_the_bound_molecule_e": -0.02, "notes_on_the_results": {"doubts": ["The search met a form of the layer that lies 0.28 eV below the one that it was given, and its energies count from that."]}}, "reactions": [{"sort": "loss of its CO to the gas", "equation": "Mo(CO)₆ → Mo(CO)₅* + CO", "outcome": "DFT converged a saddle.", "doubts": ["Some of these results are doubtful; see the notes after them."], "values": [{"quantity": "energy of the saddle, from the layer and the gas apart", "eV": {"r²SCAN+rVV10": 2.05, "HSE06-D3(BJ)": 2.33, "optB88-vdW": 1.94, "rev-vdW-DF2": 2.26, "ωB97M-V": 1.97}, "agreement": "The slab's 5 methods with dispersion agree on the sign, and span 0.39 eV, or 19% of r²SCAN+rVV10's value."}, {"quantity": "barrier, from the bound precursor to the saddle", "eV": {"r²SCAN+rVV10": 2.62, "HSE06-D3(BJ)": 2.88, "optB88-vdW": 2.63, "rev-vdW-DF2": 2.66, "ωB97M-V": 2.61}, "agreement": "The slab's 5 methods with dispersion span 0.27 eV, or 10% of r²SCAN+rVV10's value."}, {"quantity": "reaction energy with all the products on the surface, from the layer and the gas apart", "eV": {"r²SCAN+rVV10": 1.15, "HSE06-D3(BJ)": 1.3, "optB88-vdW": 1.01, "rev-vdW-DF2": 1.34, "ωB97M-V": 0.98}, "agreement": "The slab's 5 methods with dispersion agree on the sign, and span 0.36 eV, or 31% of r²SCAN+rVV10's value."}, {"quantity": "reaction energy with its last product in the gas, from the layer and the gas apart", "eV": {"r²SCAN+rVV10": 1.33, "HSE06-D3(BJ)": 1.49, "optB88-vdW": 1.25, "rev-vdW-DF2": 1.5, "ωB97M-V": 1.17}, "agreement": "The slab's 5 methods with dispersion agree on the sign, and span 0.33 eV, or 25% of r²SCAN+rVV10's value."}], "states": [{"state": "the reaction's top", "energy_eV": 2.05, "lengths_Å": {"Mo142–O71": 2.84, "Mo142–C143": 2.73}, "height_of_its_Mo_above_the_undisturbed_layer's_highest_heavy_atom_Å": 1.6, "other_changes_among_the_surface's_own_bonds": "Al86–O124 formed, and O71–Al86 parted", "bonded_neighbours_Å": {"O71": "H98 0.97, Al87 1.80", "Mo142": "C149 1.93, C151 2.04, C153 2.04, C147 2.05, C145 2.06", "C143": "O144 1.14"}, "bader_charges_e": {"O71": -1.41, "Mo142": 1.47, "C143": 1.1}, "gap_eV": {"r²SCAN+rVV10": 2.35, "HSE06-D3(BJ)": 3.06}, "dipole_e_Å": -0.69}, {"state": "the products on the surface", "energy_eV": 1.15, "lengths_Å": {"Mo142–O71": 2.33, "Mo142–C143": 4.96}, "height_of_its_Mo_above_the_undisturbed_layer's_highest_heavy_atom_Å": 1.1, "other_changes_among_the_surface's_own_bonds": "Al86–O124 formed, and O71–Al86 parted", "bonded_neighbours_Å": {"O71": "H98 0.97, Al87 1.81, Mo142 2.33", "Mo142": "C149 1.96, C153 2.03, C151 2.04, C147 2.04, C145 2.05, O71 2.33", "C143": "O144 1.13"}, "bader_charges_e": {"O71": -1.41, "Mo142": 1.5, "C143": 1.21}, "gap_eV": {"r²SCAN+rVV10": 2.76, "HSE06-D3(BJ)": 3.53}, "dipole_e_Å": -0.8}, {"state": "the surface without what leaves", "energy_eV": 1.33, "lengths_Å": {"Mo142–O71": 2.33}, "height_of_its_Mo_above_the_undisturbed_layer's_highest_heavy_atom_Å": 1.1, "other_changes_among_the_surface's_own_bonds": "Al86–O124 formed, and O71–Al86 parted", "bonded_neighbours_Å": {"O71": "H98 0.97, Al87 1.81, Mo142 2.33", "Mo142": "C149 1.96, C153 2.03, C151 2.03, C147 2.04, C145 2.05, O71 2.33"}, "bader_charges_e": {"O71": -1.41, "Mo142": 1.5}, "gap_eV": {"r²SCAN+rVV10": 2.75, "HSE06-D3(BJ)": 3.52}, "dipole_e_Å": -0.81}], "notes_on_the_results": {"doubts": ["Its saddle wasn't followed down to the reactants and the products.", "The search met a form of the layer that lies 0.28 eV below the one that it was given, and its energies count from that.", "The search drew one of the face's own O atoms 2.2 Å up, and the energies include that. No barrier to that was calculated.", "The search drew one of the face's own O atoms 2.2 Å up in the products, and the energies include that. No barrier to that was calculated."]}}, {"sort": "an attack at a lone pair of the inhibitor's O", "equation": "[C₂H₃O₂]* + Mo(CO)₆ → [C₂H₃O₂]Mo(CO)₅* + CO", "outcome": "DFT converged a saddle, which in the learned potential leads from the whole precursor to the products. On the way in between the inhibitors, the potential found no hump that lay above both its own top of the reaction and a level 1.1 eV under the gas.", "values": [{"quantity": "energy of the saddle, from the layer and the gas apart", "eV": {"r²SCAN+rVV10": 0.72, "HSE06-D3(BJ)": 0.76, "optB88-vdW": 0.58, "rev-vdW-DF2": 0.92, "ωB97M-V": 0.58}, "agreement": "The slab's 5 methods with dispersion agree on the sign, and span 0.34 eV, or 47% of r²SCAN+rVV10's value."}, {"quantity": "barrier, from the bound precursor to the saddle", "eV": {"r²SCAN+rVV10": 1.29, "HSE06-D3(BJ)": 1.31, "optB88-vdW": 1.27, "rev-vdW-DF2": 1.32, "ωB97M-V": 1.22}, "agreement": "The slab's 5 methods with dispersion span 0.10 eV, or 8% of r²SCAN+rVV10's value."}, {"quantity": "reaction energy with all the products on the surface, from the layer and the gas apart", "eV": {"r²SCAN+rVV10": 0.16, "HSE06-D3(BJ)": 0.18, "optB88-vdW": 0.01, "rev-vdW-DF2": 0.31, "ωB97M-V": 0.03}, "agreement": "The slab's 5 methods with dispersion agree on the sign, and span 0.30 eV, or 188% of r²SCAN+rVV10's value."}, {"quantity": "reaction energy with its last product in the gas, from the layer and the gas apart", "eV": {"r²SCAN+rVV10": 0.33, "HSE06-D3(BJ)": 0.35, "optB88-vdW": 0.23, "rev-vdW-DF2": 0.45, "ωB97M-V": 0.2}, "agreement": "The slab's 5 methods with dispersion agree on the sign, and span 0.25 eV, or 76% of r²SCAN+rVV10's value."}], "states": [{"state": "the reaction's top", "energy_eV": 0.72, "lengths_Å": {"Mo142–O103": 2.8, "Mo142–C143": 3.0}, "height_of_its_Mo_above_the_undisturbed_layer's_highest_heavy_atom_Å": 1.6, "bonded_neighbours_Å": {"O103": "C101 1.23", "Mo142": "C153 1.93, C145 2.04, C147 2.04, C149 2.05, C151 2.05", "C143": "O144 1.13"}, "bader_charges_e": {"O103": -1.26, "Mo142": 1.44, "C143": 1.18}, "gap_eV": {"r²SCAN+rVV10": 2.58, "HSE06-D3(BJ)": 3.32}, "dipole_e_Å": -0.48}, {"state": "the products on the surface", "energy_eV": 0.16, "lengths_Å": {"Mo142–O103": 2.26, "Mo142–C143": 5.07}, "height_of_its_Mo_above_the_undisturbed_layer's_highest_heavy_atom_Å": 1.7, "bonded_neighbours_Å": {"O103": "C101 1.24, Mo142 2.26", "Mo142": "C153 1.97, C147 2.04, C149 2.04, C151 2.04, C145 2.05, O103 2.26", "C143": "O144 1.13"}, "bader_charges_e": {"O103": -1.27, "Mo142": 1.5, "C143": 1.22}, "gap_eV": {"r²SCAN+rVV10": 2.88, "HSE06-D3(BJ)": 3.61}, "dipole_e_Å": -0.7}, {"state": "the surface without what leaves", "energy_eV": 0.33, "lengths_Å": {"Mo142–O103": 2.26}, "height_of_its_Mo_above_the_undisturbed_layer's_highest_heavy_atom_Å": 1.7, "bonded_neighbours_Å": {"O103": "C101 1.24, Mo142 2.26", "Mo142": "C153 1.96, C147 2.04, C151 2.04, C149 2.04, C145 2.04, O103 2.26"}, "bader_charges_e": {"O103": -1.27, "Mo142": 1.5}, "gap_eV": {"r²SCAN+rVV10": 2.88, "HSE06-D3(BJ)": 3.61}, "dipole_e_Å": -0.71}], "positions_Å": {"the reaction's top": "C101 11.85 2.52 17.92; O103 12.55 3.29 18.58; Mo142 11.27 4.42 20.79; C143 13.80 2.82 20.82; O144 14.21 1.76 20.83; C145 10.36 4.94 19.04; O146 9.78 5.31 18.13; C147 12.31 6.17 20.79; O148 12.83 7.19 20.85; C149 10.15 2.71 20.93; O150 9.47 1.80 21.09; C151 11.97 4.07 22.69; O152 12.27 3.94 23.78; C153 9.81 5.35 21.64; O154 8.92 5.92 22.11"}, "notes_on_the_results": {"doubts": ["The search met a form of the layer that lies 0.28 eV below the one that it was given, and its energies count from that."]}}], "rates": {"celsius": [150, 250, 350], "gas_pressure_Pa": 10, "log10_collisions_with_a_site_per_second": [4.2, 4.2, 4.1], "the_whole_molecule": {"vibrations": "estimated", "entropy_of_adsorption_J_per_mol_K_at_250_C_and_1_bar": -162, "desorption": {"log10_prefactor_per_second_at_250_C": 16.4, "arrhenius_activation_energy_eV_at_250_C": {"r²SCAN+rVV10": 0.45, "optB88-vdW": 0.58, "HSE06-D3(BJ)": 0.44, "ωB97M-V": 0.52}, "log10_rate_constant_per_second": {"r²SCAN+rVV10": [11.0, 12.0, 12.7], "rev-vdW-DF2": ["at once", "at once", "at once"], "optB88-vdW": [9.5, 10.8, 11.7], "HSE06-D3(BJ)": [11.2, 12.2, 12.9], "ωB97M-V": [10.2, 11.4, 12.2]}}, "log10_share_of_sites_taken_if_it_did_not_react": {"r²SCAN+rVV10": [-6.8, -7.9, -8.6], "rev-vdW-DF2": [-8.8, -9.5, -10.0], "optB88-vdW": [-5.3, -6.7, -7.6], "HSE06-D3(BJ)": [-7.0, -8.1, -8.8], "ωB97M-V": [-6.0, -7.2, -8.1], "spread": [3.5, 2.8, 2.4]}}, "reactions": [{"equation": "Mo(CO)₆ → Mo(CO)₅* + CO", "vibrations": "estimated", "over_its_transition_state_from_the_bound_molecule": {"log10_prefactor_per_second_at_250_C": 12.1, "log10_rate_constant_per_second": {"r²SCAN+rVV10": [-18.9, -13.0, -9.0], "rev-vdW-DF2": [-19.4, -13.4, -9.3], "optB88-vdW": [-19.1, -13.2, -9.1], "HSE06-D3(BJ)": [-22.0, -15.5, -11.1], "ωB97M-V": [-18.8, -12.9, -8.9], "spread": [3.2, 2.6, 2.2]}}, "log10_rate_per_site_per_second_if_it_were_the_only_reaction": {"r²SCAN+rVV10": [-25.7, -20.9, -17.6], "rev-vdW-DF2": [-28.2, -22.9, -19.3], "optB88-vdW": [-24.4, -19.8, -16.7], "HSE06-D3(BJ)": [-29.0, -23.6, -19.8], "ωB97M-V": [-24.8, -20.2, -17.0], "spread": [4.6, 3.8, 3.1]}}, {"equation": "[C₂H₃O₂]* + Mo(CO)₆ → [C₂H₃O₂]Mo(CO)₅* + CO, where the inhibitor's group is in square brackets", "vibrations": "calculated and estimated", "over_its_transition_state_from_the_bound_molecule": {"log10_prefactor_per_second_at_250_C": 13.0, "arrhenius_activation_energy_eV_at_250_C": {"r²SCAN+rVV10": 1.27, "rev-vdW-DF2": 1.3, "optB88-vdW": 1.25, "HSE06-D3(BJ)": 1.29, "ωB97M-V": 1.2}, "log10_rate_constant_per_second": {"r²SCAN+rVV10": [-2.1, 0.8, 2.8], "rev-vdW-DF2": [-2.4, 0.5, 2.5], "optB88-vdW": [-1.9, 1.0, 2.9], "HSE06-D3(BJ)": [-2.3, 0.6, 2.6], "ωB97M-V": [-1.2, 1.5, 3.4], "spread": [1.2, 1.0, 0.9]}}, "log10_reverse_rate_constant_per_second": {"r²SCAN+rVV10": [6.1, 7.3, 8.2], "rev-vdW-DF2": [5.6, 6.9, 7.8], "optB88-vdW": [6.1, 7.3, 8.2], "HSE06-D3(BJ)": [5.9, 7.1, 8.0], "ωB97M-V": [6.2, 7.5, 8.3], "spread": [0.6, 0.6, 0.5]}, "desorption_of_its_by_product": "at once", "log10_chance_that_a_colliding_molecule_reacts_before_it_leaves": {"r²SCAN+rVV10": [-13.1, -11.2, -10.0], "rev-vdW-DF2": [-15.4, -13.1, -11.5], "optB88-vdW": [-11.3, -9.8, -8.8], "HSE06-D3(BJ)": [-13.5, -11.6, -10.3], "ωB97M-V": [-11.4, -9.9, -8.8], "spread": [4.1, 3.3, 2.7]}, "log10_rate_per_site_per_second_if_it_were_the_only_reaction": {"r²SCAN+rVV10": [-8.9, -7.1, -5.8], "rev-vdW-DF2": [-11.2, -9.0, -7.4], "optB88-vdW": [-7.1, -5.7, -4.7], "HSE06-D3(BJ)": [-9.3, -7.5, -6.2], "ωB97M-V": [-7.2, -5.7, -4.7], "spread": [4.1, 3.3, 2.7]}}]}}, "on_the_layer_with_one_molecule_missing": {"the_layer_alone": {"room_above_the_roomiest_site_Å": 3.0, "gap_eV": {"r²SCAN+rVV10": 4.68, "HSE06-D3(BJ)": 5.75}, "band_edges_from_the_vacuum_eV": {"r²SCAN+rVV10": {"highest_filled": -5.97, "lowest_empty": -1.29}, "HSE06-D3(BJ)": {"highest_filled": -6.79, "lowest_empty": -1.04}}, "dipole_e_Å": 0.28}, "binding": {"value": {"quantity": "adsorption energy of the whole precursor, which is negative where it binds", "eV": {"r²SCAN+rVV10": -0.74, "HSE06-D3(BJ)": -0.74, "optB88-vdW": -0.88, "rev-vdW-DF2": -0.56, "ωB97M-V": -0.79}, "agreement": "The slab's 5 methods with dispersion agree on the sign, and span 0.32 eV, or 43% of r²SCAN+rVV10's value."}, "held_by": "no bond or hydrogen bond, going by distances", "shortest_distances_Å": {"its O to the face's Al": 3.11}, "height_of_its_Mo_above_the_undisturbed_layer's_highest_heavy_atom_Å": 0.6, "bader_charge_of_the_bound_molecule_e": -0.03, "notes_on_the_results": {"doubts": ["The search met a form of the layer that lies 0.39 eV below the one that it was given, and its energies count from that."]}}, "reactions": [{"sort": "loss of its CO to the gas", "equation": "Mo(CO)₆ → Mo(CO)₅* + CO", "outcome": "Its products didn't keep their bonds as DFT relaxed them."}, {"sort": "an attack at a lone pair of the inhibitor's O", "equation": "[C₂H₃O₂]* + Mo(CO)₆ → [C₂H₃O₂]Mo(CO)₅* + CO"}], "rates": {"celsius": [150, 250, 350], "gas_pressure_Pa": 10, "log10_collisions_with_a_site_per_second": [4.2, 4.2, 4.1], "the_whole_molecule": {"vibrations": "estimated", "entropy_of_adsorption_J_per_mol_K_at_250_C_and_1_bar": -162, "desorption": {"log10_prefactor_per_second_at_250_C": 16.4, "arrhenius_activation_energy_eV_at_250_C": {"r²SCAN+rVV10": 0.63, "rev-vdW-DF2": 0.45, "optB88-vdW": 0.77, "HSE06-D3(BJ)": 0.63, "ωB97M-V": 0.68}, "log10_rate_constant_per_second": {"r²SCAN+rVV10": [8.9, 10.4, 11.3], "rev-vdW-DF2": [11.1, 12.1, 12.8], "optB88-vdW": [7.3, 9.0, 10.2], "HSE06-D3(BJ)": [8.9, 10.4, 11.3], "ωB97M-V": [8.3, 9.9, 10.9], "spread": [3.8, 3.1, 2.6]}}, "log10_share_of_sites_taken_if_it_did_not_react": {"r²SCAN+rVV10": [-4.7, -6.2, -7.2], "rev-vdW-DF2": [-6.9, -8.0, -8.7], "optB88-vdW": [-3.1, -4.9, -6.1], "HSE06-D3(BJ)": [-4.7, -6.2, -7.2], "ωB97M-V": [-4.1, -5.7, -6.8], "spread": [3.8, 3.1, 2.6]}}, "reactions": [{"equation": "[C₂H₃O₂]* + Mo(CO)₆ → [C₂H₃O₂]Mo(CO)₅* + CO, where the inhibitor's group is in square brackets", "vibrations": "calculated and estimated", "over_its_transition_state_from_the_bound_molecule": {"log10_prefactor_per_second_at_250_C": 12.2, "arrhenius_activation_energy_eV_at_250_C": {"r²SCAN+rVV10": 1.23, "rev-vdW-DF2": 1.24, "optB88-vdW": 1.19, "HSE06-D3(BJ)": 1.3, "ωB97M-V": 1.3}, "log10_rate_constant_per_second": {"r²SCAN+rVV10": [-2.4, 0.4, 2.3], "rev-vdW-DF2": [-2.5, 0.3, 2.2], "optB88-vdW": [-2.0, 0.7, 2.6], "HSE06-D3(BJ)": [-3.2, -0.3, 1.7], "ωB97M-V": [-3.3, -0.3, 1.7], "spread": [1.3, 1.0, 0.9]}}, "log10_reverse_rate_constant_per_second": {"r²SCAN+rVV10": [7.4, 8.3, 8.9], "rev-vdW-DF2": [7.2, 8.1, 8.7], "optB88-vdW": [7.5, 8.3, 8.9], "HSE06-D3(BJ)": [6.5, 7.5, 8.3], "ωB97M-V": [5.9, 7.0, 7.8], "spread": [1.6, 1.3, 1.1]}, "log10_chance_that_a_colliding_molecule_reacts_before_it_leaves": {"r²SCAN+rVV10": [-11.4, -10.0, -9.1], "rev-vdW-DF2": [-13.6, -11.8, -10.6], "optB88-vdW": [-9.2, -8.3, -7.6], "HSE06-D3(BJ)": [-12.1, -10.6, -9.6], "ωB97M-V": [-11.6, -10.2, -9.2], "spread": [4.4, 3.5, 3.0]}, "log10_rate_per_site_per_second": {"r²SCAN+rVV10": [-7.2, -5.9, -5.0], "rev-vdW-DF2": [-9.4, -7.6, -6.4], "optB88-vdW": [-5.0, -4.1, -3.5], "HSE06-D3(BJ)": [-7.9, -6.5, -5.5], "ωB97M-V": [-7.4, -6.1, -5.1], "spread": [4.4, 3.5, 2.9]}}]}}, "run_times": ["annealing of the layer with the learned potential PET-MAD and D3(BJ), 2 runs (136 to 141 atoms): 583 to 832 s each on 16 vCPUs (AMD EPYC, Intel Xeon).", "search for the precursor's poses on the layer with the learned potential PET-MAD and D3(BJ), 2 runs (149 to 154 atoms): 809 to 1,397 s each on 16 vCPUs (AMD EPYC, Intel Xeon).", "search for the precursor's reaction in the layer with the learned potential PET-MAD and D3(BJ), 4 runs (149 to 154 atoms): 3,682 to 4,053 s each on 16 vCPUs (AMD EPYC).", "r²SCAN+rVV10 relaxation of a molecule in the DFT code, with the learned potential PET-MAD choosing the steps, 2 runs (2 to 13 atoms): 14 to 85 s each on 8 vCPUs (AMD EPYC).", "r²SCAN+rVV10 single point of a molecule in the DFT code, with a search for lower electronic states, 2 runs (2 to 13 atoms): 18 to 46 s each on 8 vCPUs (AMD EPYC).", "r²SCAN+rVV10 relaxation, with the learned potential PET-MAD choosing the steps, 21 runs (136 to 154 atoms): 24 to 458 s each on 16 vCPUs (AMD EPYC, Intel Xeon).", "anneals by molecular dynamics, and relaxations with a learned potential, and not DFT, 6 runs (149 to 154 atoms): 72 to 147 s each on one shared H100.", "r²SCAN+rVV10 single point, with a search for lower electronic states, 16 runs (136 to 154 atoms): 64 to 216 s each on 16 vCPUs (AMD EPYC, Intel Xeon).", "r²SCAN+rVV10 search for a saddle in the DFT code, with the learned potential PET-MAD choosing the steps, 6 runs (149 to 154 atoms): 170 to 739 s each on 16 vCPUs (AMD EPYC, Intel Xeon).", "rev-vdW-DF2 single point, with a search for lower electronic states, 2 runs (136 to 141 atoms): 55 to 57 s each on 16 vCPUs (AMD EPYC).", "optB88-vdW single point, with a search for lower electronic states, 2 runs (136 to 141 atoms): 60 to 63 s each on 16 vCPUs (AMD EPYC).", "HSE06-D3(BJ) single point, with a search for lower electronic states, 2 runs (136 to 141 atoms): 14 to 24 s each on one H200.", "ωB97M-V single point, with a search for lower electronic states, 2 runs (136 to 141 atoms): 32 to 37 s each on one H200.", "rev-vdW-DF2 single point of a molecule in the DFT code, with a search for lower electronic states, 2 runs (2 to 13 atoms): 12 to 25 s each on 8 vCPUs (AMD EPYC).", "optB88-vdW single point of a molecule in the DFT code, with a search for lower electronic states, 2 runs (2 to 13 atoms): 10 to 25 s each on 8 vCPUs (AMD EPYC).", "HSE06-D3(BJ) single point of a molecule in the DFT code, with a search for lower electronic states (13 atoms): 9 s on one H200.", "ωB97M-V single point of a molecule in the DFT code, with a search for lower electronic states (13 atoms): 17 s on one H200.", "HSE06-D3(BJ) single point of a molecule in the DFT code, with a search for lower electronic states (2 atoms): 11 s on 8 vCPUs (AMD EPYC).", "ωB97M-V single point of a molecule in the DFT code, with a search for lower electronic states (2 atoms): 28 s on 8 vCPUs (AMD EPYC).", "rev-vdW-DF2 single points on 7 structures in the DFT code, with a search for lower electronic states, 2 runs (149 to 154 atoms): 400 to 434 s each on 16 vCPUs (AMD EPYC).", "optB88-vdW single points on 7 structures in the DFT code, with a search for lower electronic states, 2 runs (149 to 154 atoms): 493 to 516 s each on 16 vCPUs (AMD EPYC).", "HSE06-D3(BJ) single points on 7 structures in the DFT code, with a search for lower electronic states, 2 runs (149 to 154 atoms): 100 to 155 s each on one H200.", "ωB97M-V single points on 7 structures in the DFT code, with a search for lower electronic states, 2 runs (149 to 154 atoms): 191 to 202 s each on one H200.", "r²SCAN+rVV10 force constants by finite differences in the DFT code, 3 runs (141 to 154 atoms): 94 to 705 s each on 16 vCPUs (AMD EPYC).", "r²SCAN+rVV10 force constants by finite differences in the DFT code (13 atoms): 432 s on 8 vCPUs (AMD EPYC)."]}